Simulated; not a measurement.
{"formula": "La2PdSn2", "space_group": "C2/m", "property": "band gap", "method": {"name": "HSE06, without phonons or spin–orbit coupling", "program": "dft", "known_error": "In our tests HSE06 closed several narrow gaps, of up to 0.3 eV, and an optical one of 0.75 eV. A zero can also be false where the real crystal has a lower symmetry."}, "structure": {"cell": {"a": 11.697, "b": 4.606, "c": 12.103, "beta": 118.73}, "sites": [["La", "4i", 0.0552, 0, 0.354], ["La", "4i", 0.1922, 0, 0.1099], ["Pd", "4i", 0.2659, 0, 0.6887], ["Sn", "4i", 0.3661, 0, 0.4104], ["Sn", "4i", 0.4809, 0, 0.1161]], "relaxed_in": "r²SCAN", "starting_structure": "a calculated one from the Open Quantum Materials Database"}, "values": {"band_gap_eV": 0.0, "band_gap_with_spin_orbit_eV": null}, "ground_state": {"method": "r²SCAN", "program": "dft", "energy_above_hull_meV_per_atom": 20, "band_gap_eV": 0.0, "band_gap_with_spin_orbit_eV": 0.0, "magnetic_order": "none"}, "notes_on_the_results": {"notes": ["HSE06 with spin–orbit coupling wasn't run, since so plain a metal would have no gap with it either."]}, "run_times": {"this_property": ["HSE06 single point with band energies (10 atoms, 64 k-points, bands at 8 k-points): 22 s on 16 vCPUs (AMD EPYC)."]}}